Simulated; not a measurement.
{"formula": "C3H5F5O2S", "space_group": "P2_1/c", "property": "relaxed structure and formation energy", "method": {"name": "r²SCAN+rVV10", "program": "dft", "known_error": "On molecular and organic crystals with hydrogen in our tests, none with a Hubbard U, it put 14 formation energies 0.1 eV per atom below their measured enthalpies, and made volumes 5% too small, on average. Its competing phases and elements may have used any of our builds. Put on one zero, their energies agreed within 0.13 meV per atom in nine of ten, but about one magnetic run in fifty ended in another state."}, "notes": ["The hull is built from a list of measured and predicted phases of these elements, in the same method. Most of those were relaxed by a learned potential and then loosely by DFT, which in a few left the potential's cell as it was.", "The formation energy leaves out zero-point energy, which matters with so much hydrogen.", "The cohesive energy is relative to free atoms, and not to free molecules.", "An organic compound can lie far above the hull and still keep, since its bonds change only over high barriers.", "The groups are judged by their atoms' distances, and leave out bonds to metals.", "A label such as C1 counts that element's sites, in the structure's order.", "The formation energy is relative to graphite, H₂ molecules, O₂ molecules, orthorhombic S₈ and F₂ molecules.", "Our list of phases has no other structure of this formula, so none was compared.", "In a crystal of molecules, the gap in r²SCAN+rVV10 was typically 35 to 45% narrower than by G₀W₀ in our tests."], "structure": {"cell": {"a": 5.507, "b": 12.293, "c": 9.683, "beta": 113.55}, "sites": [["C", "4e", 0.1386, 0.0656, 0.3691], ["C", "4e", 0.175, 0.2348, 0.2287], ["C", "4e", 0.2337, 0.1147, 0.2576], ["H", "4e", -0.0161, 0.2432, 0.729], ["H", "4e", 0.1278, 0.0719, 0.1511], ["H", "4e", 0.1826, 0.2408, 0.6227], ["H", "4e", 0.1335, 0.5643, 0.9734], ["H", "4e", 0.4421, 0.095, 0.2888], ["O", "4e", 0.0052, 0.6149, 0.0826], ["O", "4e", 0.2156, 0.5351, 0.9046], ["S", "4e", 0.4154, 0.1751, 0.8664], ["F", "4e", 0.2034, 0.1286, 0.928], ["F", "4e", 0.3424, 0.0767, 0.747], ["F", "4e", 0.3706, 0.5952, 0.5156], ["F", "4e", 0.3549, 0.7135, 0.6841], ["F", "4e", 0.4928, 0.7353, 0.001]], "relaxed_in": "r²SCAN+rVV10", "before_relaxation": {"source": "a measured one from the Crystallography Open Database", "space_group": "P2_1/c", "cell": {"a": 5.737, "b": 12.438, "c": 10.201, "beta": 110.7}, "sites": [["C", "4e", 0.1313, 0.0697, 0.3706], ["C", "4e", 0.1783, 0.2404, 0.2437], ["C", "4e", 0.2115, 0.118, 0.2601], ["H", "4e", 0.0197, 0.2409, 0.7517], ["H", "4e", 0.1176, 0.0845, 0.1711], ["H", "4e", 0.1688, 0.2405, 0.6498], ["H", "4e", 0.171, 0.549, 0.965], ["H", "4e", 0.386, 0.1011, 0.281], ["O", "4e", 0.0032, 0.6156, 0.077], ["O", "4e", 0.2067, 0.5292, 0.8988], ["S", "4e", 0.4149, 0.1786, 0.8654], ["F", "4e", 0.234, 0.1361, 0.9406], ["F", "4e", 0.3446, 0.0796, 0.7626], ["F", "4e", 0.3755, 0.6046, 0.5319], ["F", "4e", 0.3879, 0.7145, 0.7001], ["F", "4e", 0.494, 0.7296, 0.0204]]}}, "values": {"formation_energy_eV_per_atom": -1.059, "energy_above_hull_meV_per_atom": 250, "cohesive_energy_eV_per_atom": 4.06, "band_gap_eV": 5.05, "gap_is_direct": false, "least_direct_gap_eV": 5.07, "density_g_per_cm3": 2.21, "volume_Å3_per_atom": 9.39, "magnetic_order": "none", "covalent_groups_of_non_metals_per_formula_unit": {"C3H5F5O2S": 1}, "dimensions_of_bonding": 0, "is_polar": false, "nearest_neighbours_Å": {"H–O": 1.01, "C–H": 1.09, "C–O": 1.23, "S–F": 1.6}, "neighbours": {"C1": "2 O at 1.23 and 1.31 Å (124° apart) and 1 C at 1.50 Å", "C2": "2 H at 1.09 Å (110° apart), 1 C at 1.51 Å and 1 S at 1.83 Å (C–C–S 115°)", "C3": "2 H at 1.09 and 1.10 Å (105° apart) and 2 C at 1.50 and 1.51 Å (C–C–C 114°)", "H1, H2, H3 and H5": "1 C at 1.09 to 1.10 Å", "H4": "1 O at 1.01 Å, facing 1 O at 1.61 Å (O–H···O 178°)", "O1": "1 C at 1.23 Å", "O2": "1 H at 1.01 Å and 1 C at 1.31 Å", "S": "5 F (1 at 1.60 and 4 at 1.61 Å) and 1 C at 1.83 Å", "F1, F2, F3, F4 and F5": "1 S at 1.60 to 1.61 Å"}, "lowest_mixture_of_other_formulas": [{"formula": "HF", "space_group": "Cmc2_1", "share_of_atoms": 0.625, "formation_energy_eV_per_atom": -1.678, "structure_is_from": "our own calculations"}, {"formula": "CO2", "space_group": "Pa-3", "share_of_atoms": 0.188, "formation_energy_eV_per_atom": -1.384, "structure_is_from": "the Materials Project"}, {"formula": "C", "share_of_atoms": 0.125}, {"formula": "S", "share_of_atoms": 0.062}], "energy_above_that_mixture_meV_per_atom": 250}, "measured": ["Measured at 290 K: a = 5.737 Å, b = 12.438 Å, c = 10.201 Å and β = 110.70° (Yokochi et al., Acta Crystallographica E, 2002; COD 2201612). The relaxed volume is 11.8% smaller. In the measured cell, the relaxed fractional coordinates put every atom but H within 0.21 Å of its measured place, and every H within 0.33 Å. A measured place of H is often rough, above all where it was found with X-rays, which hardly see H and put it too near the atom that it is bonded to.", "Measured: volume 10.64 Å³/atom (290 K, diffraction)."], "notes_on_the_results": {"notes": ["DFT reaches this structure both by itself and after a learned potential has taken the relaxation's first steps. No distortion of lower symmetry was looked for, except any that an order of spins or orbitals brings, so the crystal may be unstable against one.", "Its volume ends 12% smaller than in the measured structure from which it began. The calculation leaves out thermal and zero-point expansion.", "The strongest bonds, judged by their lengths, form separate C₃H₅O₂SF₅ groups, and the shortest contact between those is H–O at 1.61 Å. Between atoms other than H it is O–O at 2.62 Å.", "The relaxed crystal is itself among the listed phases, and the Materials Project or the COD lists a sample in its space group.", "No moments survive from a start with parallel spins.", "The band gap is indirect, from the zone-boundary point k = (0.5, 0, 0) to Γ. The least direct gap lies at Γ. Here k is in the reciprocal axes of the conventional cell."]}, "run_times": {"relaxation_and_ground_state": ["The learned potential PET-MAD, first guess at the structure, which DFT may not use (64 atoms): 32 s on 4 vCPUs (AMD EPYC).", "r²SCAN+rVV10 single point, 2 runs (64 atoms, 20 k-points, spin-polarised): 20 to 21 s each on 16 vCPUs (Intel Xeon).", "r²SCAN+rVV10 relaxation, 5 runs (64 atoms): from 18 s (12 k-points, 9 steps) to 76 s (20 k-points, 13 steps) on 16 vCPUs, summing to 3.2 min.", "r²SCAN+rVV10 single point with band energies, 2 runs (64 atoms, 20 k-points): 9 s (bands at 20 k-points) and 19 s (bands at 72 k-points) on 16 vCPUs (AMD EPYC).", "Together these used 71 vCPU-minutes."]}}